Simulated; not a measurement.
{"formula": "Ca2AgSbS4", "space_group": "Fmm2", "property": "elastic stiffness", "method": {"name": "r²SCAN, from the stresses under small strains with the atoms relaxed, at 0 K", "program": "dft", "known_error": "In our tests of r²SCAN on semiconductors and insulators without moments, the bulk modulus was typically 6% from the measured one (167 crystals), and the shear modulus 4%, mostly too high (57)."}, "notes": ["The values leave out spin–orbit coupling.", "The remaining notes are on the crystal's structure and ground state.", "r²SCAN puts Cu's and Ag's filled d levels too high, so such a compound's gap is typically 0.6 to 1.1 eV too narrow, and can close."], "caution": "Some of these results are doubtful; see the notes after them.", "values": {"bulk_modulus_GPa": null, "shear_modulus_GPa": null, "young_modulus_GPa": null, "poisson_ratio": null, "elastically_stable": null, "elastic_constants_GPa": null, "density_g_per_cm3": 3.97}, "structure": {"cell": {"a": 7.994, "b": 11.362, "c": 8.059}, "sites": [["Ag", "4a", 0, 0, 0], ["Ca", "8b", 0.25, 0.25, 0.2162], ["Sb", "4a", 0, 0, 0.4883], ["S", "8c", 0, 0.2444, 0.4684], ["S", "8d", 0.2283, 0, 0.6943]], "relaxed_in": "r²SCAN", "starting_structure": "a calculated one from the Alexandria database"}, "ground_state": {"method": "r²SCAN", "program": "dft", "energy_above_hull_meV_per_atom": 13, "magnetic_order": "none"}, "notes_on_the_results": {"notes": ["Two cells with opposite strains lie on average 0.06 meV per atom lower than they would if their stress were linear in the strain, so the stresses give no reliable elastic constants. That happens where the structure is a shallow saddle at 0 K, so that a small strain of either sign tips its atoms off their places.", "A linear fit to the stresses all the same gives, in GPa, C₁₁ = 95.8, C₁₂ = 26.9, C₁₃ = 33.1, C₂₂ = 106, C₂₃ = 23.7, C₃₃ = 86.2, C₄₄ = 15.3, C₅₅ = 33.3, C₆₆ = 22.1 (atoms relaxed under strains of about 1%, x along a and y in the plane of a and b). Hill's mean of those gives a bulk modulus of 50.5 GPa and a shear modulus of 26.3 GPa. These numbers may be far off, and don't count as results."]}, "run_times": {"this_property": ["r²SCAN relaxation in a fixed cell for the elastic constants, 6 runs (8 atoms, 5×5×5 k-mesh): from 11 s (4 steps) to 26 s (8 steps) on 16 vCPUs (AMD EPYC), summing to 2.0 min.", "r²SCAN relaxation in a fixed cell for the elastic constants (8 atoms, 5×5×5 k-mesh, 4 steps): 26 s on 4 vCPUs (AMD EPYC).", "Together these used 33 vCPU-minutes."]}}